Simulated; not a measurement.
{"formula": "LuCuIn", "space_group": "P-62m", "property": "surface energy and work function", "of": {"face": "(1 1 -2 1)", "terminations": ["2 Cu, with 2 Lu at 0.24 Å beneath it as cut", "CuIn, with Lu at 0.46 Å beneath it as cut"]}, "method": {"name": "r²SCAN on a slab", "program": "dft", "known_error": "In our r²SCAN tests, work functions were 0.2 eV too low on average and up to 0.7 (37 faces of 16 crystals), and five elements' mean surface energies within 21% of measurement; compounds' are untested."}, "notes": ["The surface stress is rough: in our test on one face of a metal, it went from 0.8 to 1.9 N/m with the mesh and the thickness.", "The cut breaks 13.3 Lu–In (3.10 to 3.25 Å), 10.4 Lu–Cu (2.93 to 3.01 Å), 7.4 Cu–In (2.69 to 2.77 Å) and 3.0 In–In (3.30 Å) bonds per nm², for the two new faces together.", "The slab's two sides differ, so its energy and stress are their means, and any pair of numbers is in the order of the terminations.", "The slab is bare and stoichiometric. A learned potential (PET-OMat) chose its cut and starting positions, from which r²SCAN relaxed it, with its middle held. A reconstruction may have been missed, and no other thickness was tried."], "structure": {"cell": {"a": 7.372, "c": 3.789}, "sites": [["Lu", "3f", 0.4086, 0, 0], ["Cu", "1a", 0, 0, 0], ["Cu", "2d", "1/3", "2/3", 0.5], ["In", "3g", 0.7415, 0, 0.5]], "relaxed_in": "r²SCAN", "starting_structure": "a calculated one from the Open Quantum Materials Database", "slab": {"atoms": 36, "thickness_A": 10.6, "surface_cell": {"a": 8.29, "b": 8.29, "gamma": 100.8}}}, "values": {"mean_surface_energy_J_per_m2": 1.25, "work_function_eV": [3.68, 4.21], "mean_tensile_surface_stress_averaged_over_directions_N_per_m": 1.1, "outer_atoms_move_out_from_slab_middle_A": [{"Cu": -0.24}, {"In": 0.0, "Cu": -0.05}]}, "ground_state": {"method": "r²SCAN", "program": "dft", "energy_above_hull_meV_per_atom": 0, "magnetic_order": "none"}, "run_times": {"this_property": ["The learned potential PET-OMat, first guess at the structure, which DFT may not use (9 atoms): 11 s on 4 vCPUs (AMD EPYC).", "The learned potential PET-OMat, screening and relaxations of candidate slabs, 3 runs (at most 112 atoms): from 31 s (1 face) to 3.4 min (11 faces) on 16 vCPUs, summing to 4.6 min.", "r²SCAN relaxation in a fixed cell, 4 runs (cell with vacuum): from 26 s (27 atoms, 25 k-points, 5 steps) to 1.7 min (36 atoms, 25 k-points, 6 steps) on 16 vCPUs (AMD EPYC), summing to 4.0 min.", "r²SCAN single point, 5 runs: from 27 s (27 atoms, 64 k-points, cell with vacuum) to 71 s (36 atoms, 60 k-points, cell with vacuum) on 16 vCPUs (AMD EPYC), summing to 4.7 min.", "r²SCAN single point, 3 runs (9 atoms): from 38 s (1,152 k-points) to 2.0 min (1,320 k-points) on 4 vCPUs (AMD EPYC), summing to 4.7 min.", "Together these used 3.9 vCPU-hours.", "These runs were for 4 cuts of its faces together."]}}